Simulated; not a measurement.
{"formula": "Sr4AlRuO8", "space_group": "Cmmm", "property": "lattice thermal conductivity", "of": {"temperature_K": 600}, "method": {"name": "the phonons' Boltzmann equation with three-phonon, four-phonon and isotope scattering but none by spins, and wave-like tunnelling between branches, on forces from r²SCAN", "program": "The DFT code, phono3py 4.13 and FourPhonon 1.3, with our own scripts for the force constants", "known_error": "In our test of r²SCAN near 300 K on 7 crystals with such strongly damped phonons, it was typically a factor of 1.4 from the measured value, and mostly too low. None of those was a metal or a magnet, or held hydrogen."}, "notes": ["The crystal is taken as perfectly ordered, and any mixing of its elements on one kind of site, as in a solid solution, would usually lower the conductivity, and greatly if their masses differ widely.", "The conductivity is a mean over directions, for the perfect lattice as it is at 0 K, whether or not that survives to this temperature.", "The force constants were fitted to the forces in 50 randomly displaced supercells, with Born charges found by perturbation theory with PBEsol+U, on the crystal as relaxed in that, with a U of 3.5 eV on Ru.", "The strongest bonds set the cubic forces' share, which says little of a loosely held atom.", "The carriers' medians are weighted by the heat that each mode carries, and that of the free path needn't be the product of the other two. These medians follow whichever modes still carry the heat, so more scattering can raise them.", "Branches are counted from the lowest at each wavevector.", "The phonons' mesh has 486 wavevectors, and a listed mode's share of the heat is that of all its equivalent wavevectors together. The modes nearest Γ also stand for the longer waves that the mesh misses, so their shares, and those of the lowest frequencies, depend on the mesh.", "Tunnelling between branches is in the conductivity, and is left out of the shares of the heat and of the medians.", "An element's sites are numbered in the order in which the structure lists them.", "The heat capacity and the diffusivity too are the vibrations' alone.", "Wavevectors q are in the reciprocal axes of the conventional cell. After ≡ comes the shortest equivalent one.", "The remaining notes are on the crystal's structure and ground state.", "r²SCAN can choose the wrong magnetic order, or give one to a crystal that really has none."], "caution": "Some of these results are doubtful; see the notes after them.", "structure": {"cell": {"a": 5.434, "b": 12.527, "c": 5.431}, "sites": [["Sr", "4i", 0, 0.3528, 0], ["Sr", "4j", 0, 0.1435, 0.5], ["Al", "2a", 0, 0, 0], ["Ru", "2c", 0.5, 0, 0.5], ["O", "4i", 0, 0.1541, 0], ["O", "4j", 0, 0.3408, 0.5], ["O", "8o", 0.2486, 0, 0.249]], "relaxed_in": "r²SCAN", "starting_structure": "a calculated one, made by putting other elements into a structure from the Materials Project or the Crystallography Open Database and relaxing it with the learned potential PET-OMat"}, "values": {"conductivity_W_per_m_K": 3.5, "conductivity_by_axis_W_per_m_K": {"a": 3.6, "b": 3.2, "c": 3.6}, "isotopically_pure_conductivity_W_per_m_K": 3.5, "conductivity_in_100_nm_grains_W_per_m_K": 2.9, "conductivity_by_axis_within_one_100_nm_grain_W_per_m_K": {"a": 3.0, "b": 2.5, "c": 3.0}, "frequency_below_which_heat_is_carried_in_100_nm_grains_cm-1": {"50%": 85, "90%": 393}, "percent_of_heat_by_the_lowest_three_branches_in_100_nm_grains": 63, "lattice_thermal_diffusivity_mm2_per_s": 1.2, "isochoric_heat_capacity_MJ_per_m3_K": 2.95, "heat_carriers": {"median_free_path_nm": 16, "median_speed_km_per_s": 3.5, "median_lifetime_ps": 4.8, "percent_of_heat_capacity_that_carries_half_the_heat": 0.7}, "frequency_below_which_heat_is_carried_cm-1": {"50%": 72, "90%": 355}, "percent_of_heat_by_frequency_cm-1": {"0 to 50": 29, "50 to 100": 36, "100 to 150": 11, "150 to 200": 6, "200 to 250": 4, "250 to 300": 2, "300 to 350": 1, "350 to 400": 2, "400 to 450": 2, "450 to 500": 1, "over 500": 5}, "percent_of_heat_by_branch": {"1": 25, "2": 22, "3": 24, "4": 1, "5": 1, "6": 1, "7 to 42": 27}, "modes_that_carry_the_most_heat": [{"branch": 3, "at": "q = (1/9, 1/3, 1/9)", "equivalent_wavevectors": 8, "frequency_cm-1": 84, "speed_km_per_s": 6.0, "lifetime_ps": 5.7, "percent_of_heat": 3.8}, {"branch": 3, "at": "q = (1/9, 1/3, 0)", "equivalent_wavevectors": 4, "frequency_cm-1": 72, "speed_km_per_s": 6.1, "lifetime_ps": 7.0, "percent_of_heat": 2.8}, {"branch": 3, "at": "q = (0, 1/3, 1/9)", "equivalent_wavevectors": 4, "frequency_cm-1": 72, "speed_km_per_s": 6.1, "lifetime_ps": 6.9, "percent_of_heat": 2.7}, {"branch": 3, "at": "q = (0, 0, 1/9)", "equivalent_wavevectors": 2, "frequency_cm-1": 45, "speed_km_per_s": 6.3, "lifetime_ps": 12, "percent_of_heat": 2.5}, {"branch": 2, "at": "q = (0, 1/3, 0)", "equivalent_wavevectors": 2, "frequency_cm-1": 31, "speed_km_per_s": 3.4, "lifetime_ps": 28, "percent_of_heat": 2.3}, {"branch": 1, "at": "q = (0, 1/3, 0)", "equivalent_wavevectors": 2, "frequency_cm-1": 31, "speed_km_per_s": 3.4, "lifetime_ps": 28, "percent_of_heat": 2.3}, {"branch": 3, "at": "q = (1/9, 0, 0)", "equivalent_wavevectors": 2, "frequency_cm-1": 45, "speed_km_per_s": 6.4, "lifetime_ps": 11, "percent_of_heat": 2.2}, {"branch": 1, "at": "q = (0, 0, 1/9)", "equivalent_wavevectors": 2, "frequency_cm-1": 25, "speed_km_per_s": 3.6, "lifetime_ps": 34, "percent_of_heat": 2.2}], "heat_capacity_weighted_anharmonic_linewidth_percent_of_frequency": 4.6, "cubic_forces_at_classical_thermal_displacements_percent_of_harmonic": 19, "four_phonon_percent_of_heat_carrying_phonons_scattering": 13, "tunnelling_percent_of_conductivity": 16}, "ground_state": {"method": "r²SCAN", "program": "dft", "energy_above_hull_meV_per_atom": 0, "magnetic_order": "antiferromagnetic"}, "notes_on_the_results": {"notes": ["The forces are those of the antiferromagnetic state that was calculated, at 0 K. Its spins then have less symmetry than the crystal, so the fit averages the force constants over their domains, and misses the harmonic forces by 1.0%. Heat that the spins carry is left out, and so is their scattering of phonons. That scattering would lower the lattice's part, above all where the spins are disordered. In our test at 300 K, MnF₂, MnO and MnTe, and NiO and Fe₂O₃ with a U, came out at 0.7 to 1.4 times their measured conductivities, but Cr₂O₃ at 3.4 times.", "The conductivity would be 14% higher without four-phonon scattering, and 1% lower in the relaxation-time approximation.", "Our own correction for the longest sound waves, which phono3py's mesh samples poorly, gives 13% of the conductivity.", "The grains' walls are taken to scatter every phonon. The conductivity in grains includes 0.55 W/(m K) of tunnelling, which was calculated again with the walls' scattering added to the modes' widths. The values by axis within one grain include tunnelling.", "Tunnelling isn't calculated again for the mean values without four-phonon scattering and with one isotope of each element, but is held at 0.55 W/(m K).", "By the fitted force constants, the lowest optical mode at Γ is 114 cm⁻¹, moving the atoms mostly along c, with 81% of its kinetic energy on Sr (80% on Sr2) and 19% on O; and the lowest mode of the waves that double the cell, at the zone-boundary point q = (1, 0, 0) ≡ (0, 1, 0), is 74 cm⁻¹, moving the atoms mostly along a, with 56% of its kinetic energy on Sr (32% on Sr2 and 24% on Sr1), 20% on Ru and 19% on O (12% on O3). A mode can be low because its atoms are heavy, so these shares needn't show which atom is held most loosely.", "At 600 K its phonons are strongly damped. Heat then also shifts their frequencies, which is left out, and can change the value by a third or more.", "A separate calculation of its harmonic spectrum, by frozen waves, found no imaginary mode at its own wavevectors.", "The remaining notes are on the crystal's structure and ground state.", "Without a U, the gap in r²SCAN of a compound with moments on an open d shell can be several times too narrow.", "The ground state leaves out spin–orbit coupling, which is strong on Ru, and can change or remove the moments, and with them the order and any gap."]}, "run_times": {"this_property": ["Drawing of randomly displaced supercells: 3 s on 4 vCPUs (Intel Xeon).", "r²SCAN single point, 54 runs (spin-polarised): from 26 s (84 atoms, 6 k-points) to 3.6 min (140 atoms, 18 k-points) on 16 vCPUs (AMD EPYC), summing to 55 min.", "PBEsol+U single point (28 atoms, 36 k-points, spin-polarised): 23 s on 4 vCPUs (AMD EPYC).", "PBEsol+U single point (28 atoms, 120 k-points, spin-polarised): 17 s on 16 vCPUs (AMD EPYC).", "PBEsol+U relaxation (28 atoms, 36 k-points, spin-polarised, 6 steps): 16 s on 16 vCPUs (AMD EPYC).", "PBEsol+U single point with band energies, 2 runs (28 atoms, 120 k-points, spin-polarised): 20 s (bands at 17 k-points) and 27 s (bands at 48 k-points) on 16 vCPUs (AMD EPYC).", "PBEsol+U DFPT permittivity and Born charges with their ground state (28 atoms, 60 k-points, further k-points of its own for the field's response, spin-polarised): 70 s on 16 vCPUs (AMD EPYC).", "phono3py and FourPhonon, phonon Boltzmann transport with three-phonon scattering and randomly sampled four-phonon processes, after a fit of force constants to given forces (14 atoms, 486 three-phonon q-points): 4.6 min on 16 vCPUs (Intel Xeon).", "Together these used 17 vCPU-hours."]}}